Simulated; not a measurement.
{"formula": "La6Zn2Ga", "space_group": "Fmmm", "property": "magnetic ground state among collinear orders", "method": {"name": "r²SCAN", "program": "dft", "known_error": "On metals with no moment on V to Ni or in an f shell in our tests, it told rightly whether a magnet has a net moment or is an antiferromagnet in 4 of 7, gave moments to 7 of 18 that have no magnetic order, and made weak magnets' moments several times too large. Its competing phases and elements may have used any of our builds. Put on one zero, their energies agreed within 0.13 meV per atom in nine of ten, but about one magnetic run in fifty ended in another state."}, "notes": ["The moments are spins alone, and a site's is that within a sphere whose radius is about 0.4 of its atom's shortest bond.", "A label such as La1 counts that element's sites, in the structure's order.", "The polarisation is averaged over about 0.1 eV.", "r²SCAN can give a metal moments that are too large, or that the real one lacks, and can choose the wrong order."], "caution": "Some of these results are doubtful; see the notes after them.", "structure": {"cell": {"a": 5.452, "b": 12.256, "c": 16.422}, "sites": [["La", "8h", 0, 0.3577, 0], ["La", "16m", 0, 0.1406, 0.1671], ["Zn", "8i", 0, 0, 0.3326], ["Ga", "4a", 0, 0, 0]], "relaxed_in": "r²SCAN", "starting_structure": "a calculated one from the Alexandria database"}, "values": {"magnetic_order": "ferromagnetic", "kind_of_order_is_decided_in_this_method": true, "net_moment_μB_per_formula_unit": 3.09, "magnetisation_T": 0.13, "site_moments_μB": {"La1": 0.23, "La2": 0.22, "Zn": -0.08, "Ga": -0.06}, "spin_polarisation_at_fermi_level_percent": 16, "list_of_orders": [{"order": "parallel spins", "energy_meV_per_magnetic_atom": 0}, {"order": "spins opposed in all of the La1–La1 pairs at 3.49 Å (0.3 μB on only 1/3 of the La)", "energy_meV_per_magnetic_atom": 11.1}, {"order": "spins opposed in all of the La2–La2 pairs at 3.45 Å and all of the La1–La1 pairs at 3.49 Å", "energy_meV_per_magnetic_atom": 26}]}, "ground_state": {"method": "r²SCAN", "program": "dft", "energy_above_hull_meV_per_atom": 20}, "notes_on_the_results": {"notes": ["By their coarse meshes of k-points, the list's energies can be several meV off.", "This is the lowest state found from 18 collinear starts. The list's distances and energies, per La, are from rougher runs with fewer k-points, on the structure relaxed from parallel spins. With the two compared states relaxed and with the full k-points, the best other state lies 8.6 meV per La higher. The list leaves out further states, from +30 up."]}}